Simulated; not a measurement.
{"formula": "RbNa3(NO3)4", "space_group": "R32", "property": "orbital make-up of the electronic states", "method": {"name": "r²SCAN, with Löwdin's projections of the states", "program": "our DFT code", "known_error": "In our tests on 61 crystals, our DFT code and VASP agreed within 0.05 eV on a centre and 1 point on a share nine times in ten, but another choice of orbitals often changes a share by 10 to 60% of itself, and typically moves a centre by 0.1 eV, or by 0.3 for an early metal's d and 0.7 for a metal's p."}, "notes": ["Our DFT code projects the states on free atoms' orbitals, made orthogonal by Löwdin's method, and our own script averages over energy, so counts and shares are approximate.", "A shell's centre is the mean energy of the middle 80% of its filled states, over all its element's atoms, and its marks are the means around their 10% and 90% points. Its count includes its share of the bonds, so a formally empty shell has one too.", "What a shell has below the lowest energy that is counted, as in the 2s bands of N, O and F, is left out, so its count can be short.", "Energies are from the valence-band top, and states are counted down to −12 eV, or −17 for Rb 4p. A shell may have gaps between its marks, so its centre is a mean and needn't be a level. Weight in a distant band can pull a mark far out, and the centre too.", "The shares of the highest filled and the lowest empty state are means over any states that are degenerate with them. Those within 0.3 eV can differ, since a flatter band nearby can outweigh that state.", "The rest of the states lies in shells that aren't named, such as most elements' outer s, or in no orbital, as between the atoms. Most metals' empty p shells aren't projected on, so their neighbours' counts and shares take in part of that weight.", "These states are calculated without spin–orbit coupling, which would split Rb 4p.", "The remaining notes are on the crystal's structure and ground state.", "The gap in r²SCAN is typically 20 to 30% too narrow, by our tests."], "structure": {"cell": {"a": 10.445, "c": 8.825}, "sites": [["Rb", "3a", 0, 0, 0], ["Na", "9d", 0.5369, 0, 0], ["N", "3b", 0, 0, 0.5], ["N", "9e", 0.4632, 0, 0.5], ["O", "9e", 0.5839, 0, 0.5], ["O", "9e", 0.88, 0, 0.5], ["O", "18f", 0.0125, 0.2166, 0.8062]], "relaxed_in": "r²SCAN", "starting_structure": "a calculated one from the Alexandria database"}, "values": {"filled_shells": {"Rb 4p": {"electrons_per_atom": 6.0, "centre_eV": -8.58, "lower_mark_eV": -9.2, "upper_mark_eV": -7.5}, "N 2p": {"electrons_per_atom": 1.8, "centre_eV": -7.82, "lower_mark_eV": -8.5, "upper_mark_eV": -7.4}, "O 2p": {"electrons_per_atom": 4.5, "centre_eV": -3.17, "lower_mark_eV": -8.3, "upper_mark_eV": -0.5}}, "shares_within_0.3_eV_of_the_valence_band_top_percent": {"O 2p": 99, "the rest": 1}, "shares_within_0.3_eV_of_the_conduction_band_bottom_percent": {"O 2p": 53, "N 2p": 38, "the rest": 9}, "shares_of_the_highest_filled_state_percent": {"O 2p": 100}, "shares_of_the_lowest_empty_state_percent": {"O 2p": 50, "N 2p": 38, "the rest": 12}}, "ground_state": {"method": "r²SCAN", "program": "our DFT code", "energy_above_hull_meV_per_atom": 22, "magnetic_order": "none"}, "notes_on_the_results": {"notes": ["The highest energy at which Rb 4p holds most of the states is −8.55 eV, and the next band begins 0.15 eV above that."]}, "run_times": {"this_property": ["Our DFT code, r²SCAN single point with density of states (20 atoms, 4×4×4 k-mesh, 9×9×9 k-mesh for the density of states): 47 s on 16 vCPUs (Intel Xeon)."]}}